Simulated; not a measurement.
{"formula": "Li4Ca3Ge2N6", "space_group": "C2/m", "property": "orbital make-up of the electronic states", "method": {"name": "r²SCAN, with Löwdin's projections of the states", "program": "our DFT code", "known_error": "In our tests on 61 crystals, our DFT code and VASP agreed within 0.05 eV on a centre and 1 point on a share nine times in ten, but another choice of orbitals often changes a share by 10 to 60% of itself, and typically moves a centre by 0.1 eV, or by 0.3 for an early metal's d and 0.7 for a metal's p."}, "notes": ["Our DFT code projects the states on free atoms' orbitals, made orthogonal by Löwdin's method, and our own script averages over energy, so counts and shares are approximate.", "A shell's centre is the mean energy of the middle 80% of its filled states, over all its element's atoms, and its marks are the means around their 10% and 90% points. Its count includes its share of the bonds, so a formally empty shell has one too.", "What a shell has below the lowest energy that is counted, as in the 2s bands of N, O and F, is left out, so its count can be short.", "Energies are from the valence-band top, and states are counted down to −12 eV, or −17 for Ge 4s. A shell may have gaps between its marks, so its centre is a mean and needn't be a level. Weight in a distant band can pull a mark far out, and the centre too.", "The shares of the highest filled and the lowest empty state are means over any states that are degenerate with them. Those within 0.3 eV can differ, since a flatter band nearby can outweigh that state.", "The rest of the states lies in shells that aren't named, such as most elements' outer s, or in no orbital, as between the atoms. Most metals' empty p shells aren't projected on, so their neighbours' counts and shares take in part of that weight.", "The empty d shell of Ca is projected on for the shares, and not for the counts.", "The d shell of Ca is wide enough to take in part of the neighbours' states, so its weight in the filled states can be too high.", "The remaining notes are on the crystal's structure and ground state.", "The gap in r²SCAN is typically 20 to 30% too narrow, by our tests."], "structure": {"cell": {"a": 5.809, "b": 10.098, "c": 6.052, "beta": 91.64}, "sites": [["Li", "8j", 0.1392, 0.3211, 0.875], ["Ca", "2a", 0, 0, 0], ["Ca", "4h", 0, 0.1789, 0.5], ["Ge", "4i", 0.3823, 0, 0.6779], ["N", "4i", 0.2871, 0, 0.3573], ["N", "8j", 0.2183, 0.3459, 0.2031]], "relaxed_in": "r²SCAN", "starting_structure": "a calculated one from the Open Quantum Materials Database"}, "values": {"filled_shells": {"Ge 4s": {"electrons_per_atom": 1.0, "centre_eV": -10.15, "lower_mark_eV": -15.9, "upper_mark_eV": -5.8}, "Ge 4p": {"electrons_per_atom": 1.2, "centre_eV": -3.54, "lower_mark_eV": -4.5, "upper_mark_eV": -2.2}, "N 2p": {"electrons_per_atom": 4.6, "centre_eV": -1.82, "lower_mark_eV": -4.7, "upper_mark_eV": -0.5}}, "shares_within_0.3_eV_of_the_valence_band_top_percent": {"N 2p": 92, "Ca 3d": 4, "the rest": 4}, "shares_within_0.3_eV_of_the_conduction_band_bottom_percent": {"Ca 3d": 70, "N 2p": 7, "Ge 4p": 5, "Ge 4s": 4, "the rest": 14}, "shares_of_the_highest_filled_state_percent": {"N 2p": 96, "Ca 3d": 2, "the rest": 3}, "shares_of_the_lowest_empty_state_percent": {"Ca 3d": 74, "N 2p": 7, "Ge 4p": 5, "Ge 4s": 1, "the rest": 12}}, "ground_state": {"method": "r²SCAN", "program": "our DFT code", "energy_above_hull_meV_per_atom": 0, "magnetic_order": "none"}, "run_times": {"this_property": ["Our DFT code, r²SCAN single point with density of states, 2 runs (15 atoms, 100 k-points, 1,089-point k-mesh for the density of states): 14 to 45 s each on 16 vCPUs.", "Of these, the runs added for the analysis of the shells (methods run: r²SCAN) used 12 vCPU-minutes.", "Of these, the runs added for the analysis of the band edges (methods run: r²SCAN) used 3.7 vCPU-minutes.", "A calculation may also rest on runs that weren't added for it."]}}